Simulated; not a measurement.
{"what": "The passage of one Mo atom through monolayer 1H-MoTe₂ with one Te vacancy in the upper face.", "series": ["Metals through monolayer 1H-MoTe₂ with one Te vacancy in the upper face (the metal changes)", "Mo through openings in monolayer 1H-MoTe₂ (the opening changes)", "Mo through sheets with one chalcogen vacancy in the upper face (the sheet changes)"], "method": "Plane-wave PAW DFT in our DFT code, with a smooth cutoff about 450 eV, Gaussian smearing of 0.01 eV, a dipole correction and a search for lower electronic states at each minimum and top. Structures, and every value that names no other method, are from r²SCAN+rVV10 on Γ alone, at its own lattice constant. The values of HSE06+rVV10, rev-vdW-DF2, RPBE are single points at those structures, and not their own minima or saddles. HSE06's rVV10 has our DFT code's own fitted damping. RPBE has no dispersion. Each value under energies includes the change that r²SCAN+rVV10 gave on a Γ-centred 3×3 k-mesh. The periodic cell is neutral, with one guest, and the sheet free-standing, with no substrate, metal film or field. Energies are static, with no zero-point or thermal terms, and with collinear spin and no spin–orbit coupling.", "search": "The learned potential PET-MAD-S 1.6 proposed the structures: it dropped the atom on up to ten spots of each face (or of one, where they're alike) and put it at 16 random places in the sheet, all within 2.6 Å of the defect's middle, and relaxed 11 ways through, of which 3 had their minima relaxed in DFT. The minima and tops given here were then relaxed in r²SCAN+rVV10, with every atom free and the cell fixed, the tops by a climbing elastic band. The atom was also dropped into the widest channel, and straight over the potential's best landing, in r²SCAN+rVV10 itself. The path is the lowest over all those hops, which may be joined through copies by symmetry. Hops that looked far lower than the highest weren't climbed. No path was tried on which the atom stays behind in place of one of the sheet's, so a lower route may exist. The landings and the path were chosen on the coarser k-mesh. In choosing the deepest minimum, one more within 0.15 eV of the lowest was also compared on the finer one.", "lab_check": "The barriers are unchecked, as we found no measured one for a metal's passage through a known opening. Against related measurements, mostly on supported sheets or bulk crystals, r²SCAN+rVV10 missed two of our marks. Taking a top under the free atom's energy plus 0.3 eV as passable, it gave 4 of 5 reported outcomes (3 of them inferred with DFT's help), but not the only one that was blocked, Au at bilayer silica. For K on graphene it gave a binding 46% (0.46 eV) stronger, and a height just over 7% lower, than those on graphite, against marks of 25% and 7%. It met our marks on 6 bond lengths in graphene's holes (1.2% off on average; 4 are EXAFS fits of N-doped carbon powders) and on adatoms' sites and magnetism (5 of 6 right, but not Co's site).", "known_errors": "The search can miss a lower path or minimum. A second one, with other random starts and twice the effort, moved 5 of 58 random cases' barriers by over 0.1 eV: one down by 0.4 eV (53%), and four up by 8 to 14%. Another learned potential led DFT to a barrier over 0.1 eV lower in 2 of 27 (by 4 to 5%), and to such a deeper minimum in 1 of 28 (by 7% of its binding). Cells about twice as large moved 10 barriers by 0.05 eV on average (1.5% of their mean, but 45% of the smallest), and their binding energies by up to 7%, though the cases that depend most on the k-mesh weren't among them. In 4 cases VASP, on the same structures, differed by up to 0.02 eV in the barrier (at most 8%) and up to 0.13 eV in the binding energy (29% of that one).", "definitions": "A minimum counts if the guest has pulled none of the sheet's atoms from its place and lies within 3.4 Å of the defect's axis, or else only where no other was found. A landing is the lowest such one that an atom dropped from that side relaxed into, which can lie within the sheet, or at which the proposed paths stopped at over 2.3 Å from the middle on that side, if the way from there has the same top. A barrier is the path's top over that landing, so it leaves out the energy to get away again afterwards. The binding energy is the free atom's and the empty sheet's, less that of the deepest minimum that counts, which needn't lie on the path. A height is over the sheet's middle plane, as that lies about the atom. The solid metal is bcc Mo.", "empty_sheet": {"cell": "Mo21Te41", "unstrained_lattice_constant_A": 3.54, "faces_are_alike": false, "widest_straight_channel_radius_to_the_nuclei_A": 1.93, "cell_moment_muB": {"r²SCAN+rVV10": 0.0, "HSE06+rVV10": 0.0, "rev-vdW-DF2": 0.0, "RPBE": 0.0}, "highest_filled_and_lowest_empty_level_from_the_upper_vacuum_eV": {"r²SCAN+rVV10": [-5.1, -4.12], "HSE06+rVV10": [-5.35, -3.97]}, "about": "This is the lowest form that was found from starts near the plain cut. One whose atoms have hopped to other sites could be lower.", "largest_move_as_the_opening_relaxed_A": 0.22}, "free_atom_moment_muB": {"r²SCAN+rVV10": 6.0, "HSE06+rVV10": 6.0, "rev-vdW-DF2": 6.0, "RPBE": 6.0}, "outcome": "In r²SCAN+rVV10 the cell's moment is 0 μB at the upper landing and 4 at the top, so the barrier assumes that the spin changes freely on the way. In r²SCAN+rVV10 the opening holds the atom 3.4 eV more tightly than the perfect sheet does, so getting away costs more than passing.", "energies": {"barrier_from_above_eV": {"r²SCAN+rVV10": 2.28, "HSE06+rVV10": 2.17, "rev-vdW-DF2": 2.5, "RPBE": 2.43}, "barrier_from_below_eV": {"r²SCAN+rVV10": 2.28, "HSE06+rVV10": 2.17, "rev-vdW-DF2": 2.5, "RPBE": 2.43}, "binding_energy_eV": {"r²SCAN+rVV10": 4.48, "HSE06+rVV10": 4.69, "rev-vdW-DF2": 5.24, "RPBE": 4.04}, "top_over_the_free_atom_eV": {"r²SCAN+rVV10": -2.2, "HSE06+rVV10": -2.53, "rev-vdW-DF2": -2.74, "RPBE": -1.61}, "deepest_minimum_over_the_solid_metal_eV": {"r²SCAN+rVV10": 1.51}, "top_over_the_solid_metal_eV": {"r²SCAN+rVV10": 3.79}, "deepest_minimum_over_an_adatom_on_the_perfect_sheet_eV": {"r²SCAN+rVV10": -3.44, "HSE06+rVV10": -3.52, "rev-vdW-DF2": -4.06, "RPBE": -3.46}, "top_over_an_adatom_on_the_perfect_sheet_eV": {"r²SCAN+rVV10": -1.16, "HSE06+rVV10": -1.35, "rev-vdW-DF2": -1.55, "RPBE": -1.03}}, "agreement": {"barrier_from_above": "The 4 functionals span 0.33 eV (14% of r²SCAN+rVV10's value), and agree on the sign.", "binding_energy": "The 4 functionals span 1.20 eV (27% of r²SCAN+rVV10's value), and agree on the sign.", "top_over_the_free_atom": "The 4 functionals span 1.13 eV (51% of r²SCAN+rVV10's value), and agree on the sign."}, "rates": {"about": "log₁₀ of the passages a second of an atom at the upper landing, by Arrhenius's law with an assumed, and not calculated, attempt frequency of 10¹³ per second. It leaves out getting away on the far side, and the atom's leaving by easier ways.", "at_100_C": {"r²SCAN+rVV10": -17.8, "HSE06+rVV10": -16.3, "rev-vdW-DF2": -20.8, "RPBE": -19.8, "spread_in_decades": 4.5}, "at_400_C": {"r²SCAN+rVV10": -4.1, "HSE06+rVV10": -3.2, "rev-vdW-DF2": -5.7, "RPBE": -5.2, "spread_in_decades": 2.5}}, "landing_from_above": {"height_A": 1.01, "nearest_neighbours_A": {"Mo": [2.42, 2.43, 2.85], "Te": [2.76, 2.91, 2.95]}, "guest_hirshfeld_moment_muB": 0.0, "guest_bader_charge_e": 0.37, "largest_move_of_a_sheet_atom_A": 0.52, "cell_moment_muB": {"r²SCAN+rVV10": 0.0, "HSE06+rVV10": 0.0, "rev-vdW-DF2": 0.0, "RPBE": 0.0}, "highest_filled_and_lowest_empty_level_from_the_upper_vacuum_eV": {"r²SCAN+rVV10": [-4.8, -4.22], "HSE06+rVV10": [-5.08, -4.13]}}, "landing_from_below": {"height_A": -1.04, "nearest_neighbours_A": {"Mo": [2.42, 2.43, 2.85], "Te": [2.76, 2.92, 2.94]}, "guest_hirshfeld_moment_muB": 0.0, "guest_bader_charge_e": 0.37, "largest_move_of_a_sheet_atom_A": 3.66, "cell_moment_muB": {"r²SCAN+rVV10": 0.0, "HSE06+rVV10": 0.0, "rev-vdW-DF2": 0.0, "RPBE": 0.0}, "highest_filled_and_lowest_empty_level_from_the_upper_vacuum_eV": {"r²SCAN+rVV10": [-4.84, -4.26], "HSE06+rVV10": [-5.12, -4.17]}}, "top_of_the_path": {"height_A": -0.81, "nearest_neighbours_A": {"Mo": [2.42, 2.61, 2.97], "Te": [2.6, 2.66, 2.71, 2.79]}, "guest_hirshfeld_moment_muB": 0.26, "guest_bader_charge_e": 0.56, "sheet_bonds_opened": ["Mo–Te from 2.71 to 4.59 Å"], "sheet_bonds_made": ["Mo–Mo from 3.53 to 2.74 Å", "Mo–Mo from 3.66 to 2.82 Å"], "largest_move_of_a_sheet_atom_A": 1.84, "cell_moment_muB": {"r²SCAN+rVV10": 4.0, "HSE06+rVV10": 4.0, "rev-vdW-DF2": 2.0, "RPBE": 2.0}, "highest_filled_and_lowest_empty_level_from_the_upper_vacuum_eV": {"r²SCAN+rVV10": [-4.74, -4.44], "HSE06+rVV10": [-5.02, -4.33]}, "energy_of_bending_the_sheet_alone_eV": 4.25}, "path": {"about": "From above to below, in r²SCAN+rVV10, without the finer mesh. Energies count from the landing from above, and the images' include the smearing's entropy.", "steps": [{"minimum_eV": 0.0, "height_A": 1.01, "nearest_neighbours_A": {"Mo": [2.42, 2.43, 2.85], "Te": [2.76, 2.91, 2.95]}}, {"hop": "not climbed, as it looked far lower than the highest"}, {"minimum_eV": 0.26, "height_A": 0.1, "nearest_neighbours_A": {"Mo": [2.44, 2.45, 2.55], "Te": [2.69, 2.73, 2.73, 2.84, 2.85]}}, {"hop": "climbed", "top_eV": 1.3, "images_height_A": [0.1, -0.03, 0.0, -0.0, -0.0], "images_eV": [0.26, 1.3, 1.11, 0.93, 0.25], "images_cell_moment_muB": [0.0, 0.0, 0.0, 0.0, 0.0]}, {"minimum_eV": 0.25, "height_A": -0.0, "nearest_neighbours_A": {"Mo": [2.49, 2.49, 2.52], "Te": [2.62, 2.74, 2.74, 2.75, 2.75]}}, {"hop": "climbed", "top_eV": 2.22, "images_height_A": [-0.0, -0.01, -0.15, -0.62, -0.81, -0.75, -0.84], "images_eV": [0.25, 1.11, 0.3, 1.32, 2.22, 1.88, 1.47], "images_cell_moment_muB": [0.0, 0.0, 0.0, 0.0, 4.0, 4.0, 2.0], "its_dips_relaxed": [{"minimum_eV": 0.26, "height_A": -0.1, "nearest_neighbours_A": {"Mo": [2.44, 2.45, 2.55], "Te": [2.69, 2.73, 2.73, 2.84, 2.85]}}]}, {"minimum_eV": 1.47, "height_A": -0.84, "nearest_neighbours_A": {"Mo": [2.5, 2.94, 3.06], "Te": [2.6, 2.63, 2.75, 2.78]}}, {"hop": "climbed", "top_eV": 2.19, "images_height_A": [-0.84, -0.45, -0.42, -0.91, -0.81, -0.66, -0.4, -0.61, -1.04], "images_eV": [1.47, 1.84, 1.66, 2.19, 2.17, 1.4, 1.19, 0.9, 0.0], "images_cell_moment_muB": [2.0, 2.0, 2.0, 2.0, 0.0, 0.0, 0.0, 0.0, 0.0], "its_dips_relaxed": [{"minimum_eV": 1.09, "height_A": -0.0, "nearest_neighbours_A": {"Mo": [2.56, 3.04, 3.13], "Te": [2.62, 2.62, 2.89, 2.89, 2.9, 2.9]}}]}, {"minimum_eV": 0.0, "height_A": -1.04, "nearest_neighbours_A": {"Mo": [2.42, 2.43, 2.85], "Te": [2.76, 2.92, 2.94]}}], "crosses_this_far_from_the_axis_A": 2.0, "higher_paths_tops_eV": [2.59]}, "structures": {"about": "Cartesian positions in Å, from r²SCAN+rVV10, of the guest and of 24 of the sheet's atoms about its way.", "cell": [[15.928, 3.065, 0.0], [-10.619, 12.261, 0.0], [0.0, 0.0, 18.0]], "empty": ["Mo -1.62 0.94 -0.09", "Te 0.00 0.00 -2.02", "Mo -3.53 4.06 0.01", "Te -1.71 2.95 1.76", "Te -1.78 3.03 -1.82", "Mo 3.49 -2.02 -0.03", "Mo 1.62 0.93 -0.09", "Te 3.41 0.00 1.76", "Te 3.51 0.03 -1.82", "Mo 0.00 4.03 -0.03", "Te 1.71 2.94 1.76", "Te 1.78 3.02 -1.81", "Te -5.26 -3.04 1.79", "Te -5.30 -3.06 -1.78", "Mo -1.76 -5.09 0.01", "Mo -3.49 -2.02 -0.03", "Te -1.70 -2.95 1.76", "Te -1.73 -3.06 -1.82", "Mo -5.28 1.03 0.02", "Te -3.40 0.01 1.76", "Te -3.51 0.03 -1.81", "Mo -0.01 -1.87 -0.09", "Te 1.69 -2.94 1.76", "Te 1.72 -3.06 -1.81"], "landing_from_above": ["Mo -0.64 -0.39 0.99", "Mo -1.94 1.31 -0.17", "Te -0.11 -0.07 -1.70", "Mo -3.53 4.17 -0.05", "Te -1.80 3.12 1.79", "Te -1.80 3.26 -2.00", "Mo 3.50 -2.10 -0.04", "Mo 1.67 0.97 0.02", "Te 3.40 -0.07 1.80", "Te 3.48 -0.01 -1.78", "Mo -0.07 4.08 -0.03", "Te 1.64 2.98 1.81", "Te 1.73 3.02 -1.78", "Te -5.29 -3.04 1.85", "Te -5.31 -3.04 -1.76", "Mo -1.71 -5.08 0.01", "Mo -3.54 -2.02 0.03", "Te -1.67 -2.98 1.80", "Te -1.80 -3.10 -1.84", "Mo -5.27 1.04 0.01", "Te -3.43 0.05 1.82", "Te -3.61 -0.01 -1.86", "Mo 0.21 -2.34 -0.17", "Te 1.82 -3.13 1.80", "Te 1.93 -3.20 -2.01"], "landing_from_below": ["Mo -0.64 -0.38 -1.05", "Mo -1.93 1.32 0.11", "Te -0.11 -0.07 1.64", "Mo -3.53 4.16 -0.01", "Te -1.80 3.26 1.95", "Te -1.80 3.13 -1.86", "Mo 3.50 -2.10 -0.02", "Mo 1.67 0.96 -0.08", "Te 3.48 -0.01 1.72", "Te 3.41 -0.07 -1.87", "Mo -0.07 4.08 -0.03", "Te 1.72 3.02 1.72", "Te 1.64 2.98 -1.86", "Te -5.31 -3.04 1.70", "Te -5.28 -3.04 -1.91", "Mo -1.71 -5.08 -0.07", "Mo -3.53 -2.03 -0.09", "Te -1.80 -3.11 1.79", "Te -1.67 -2.99 -1.87", "Mo -5.26 1.04 -0.07", "Te -3.60 -0.01 1.79", "Te -3.43 0.04 -1.87", "Mo 0.20 -2.34 0.11", "Te 1.93 -3.20 1.95", "Te 1.81 -3.13 -1.86"], "top_of_the_path": ["Mo -2.57 -1.01 -0.97", "Mo -2.23 1.51 -0.38", "Te -0.09 -0.03 -0.18", "Mo -3.42 4.28 -0.11", "Te -1.77 3.07 1.72", "Te -1.73 3.39 -2.14", "Mo 3.58 -1.94 0.01", "Mo 2.17 1.30 -0.09", "Te 3.55 0.03 1.86", "Te 3.57 -0.04 -1.94", "Mo 0.00 4.00 -0.11", "Te 1.72 3.09 1.83", "Te 1.79 3.14 -1.98", "Te -5.47 -3.14 1.92", "Te -5.23 -3.05 -1.66", "Mo -1.69 -5.13 0.17", "Mo -3.29 -2.91 0.34", "Te -1.61 -3.32 2.39", "Te -1.72 -3.25 -2.12", "Mo -5.23 0.95 -0.25", "Te -3.45 -0.19 1.45", "Te -3.81 0.51 -2.67", "Mo -0.35 -2.65 0.13", "Te 1.78 -2.97 1.82", "Te 1.70 -3.01 -1.69"]}, "run_times": ["relaxation with r²SCAN+rVV10 in our DFT code (3 atoms): 9 s on 8 vCPUs (AMD EPYC).", "starting structures, relaxed by the learned potential PET-MAD-S 1.6 (62 atoms): 33 s on 4 vCPUs (AMD EPYC).", "r²SCAN+rVV10 relaxations in our DFT code, with searches for lower electronic states, 36 runs (62 to 63 atoms): 121 to 2,387 s each on 16 vCPUs (AMD EPYC, Intel Xeon).", "a search for resting places and paths, by the learned potential PET-MAD-S 1.6 (63 atoms): 2,178 s on 8 vCPUs (AMD EPYC).", "r²SCAN+rVV10 climbing elastic band in our DFT code, with a search for lower electronic states at its top, 9 runs (63 atoms): 787 to 20,380 s each on 16 vCPUs (AMD EPYC, Intel Xeon).", "single points in our DFT code, with searches for lower electronic states, by r²SCAN+rVV10, rev-vdW-DF2, RPBE, 6 runs (1 to 63 atoms): 29 to 2,309 s each on 16 vCPUs (AMD EPYC, Intel Xeon).", "HSE06+rVV10 single point in our DFT code, started from r²SCAN+rVV10's, with searches for lower electronic states, 4 runs (1 to 63 atoms): 16 to 111 s each on one H200.", "HSE06+rVV10 single point in our DFT code, started from r²SCAN+rVV10's, with searches for lower electronic states (63 atoms): 77 s on one H100.", "single points in our DFT code, with searches for lower electronic states, by r²SCAN+rVV10 (62 atoms): 969 s on 16 vCPUs (Intel Xeon).", "r²SCAN+rVV10 relaxation of the solid metal in our DFT code (1 atoms): 9 s on 8 vCPUs (AMD EPYC)."]}